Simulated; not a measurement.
{"formula": "La0.25Y0.75ScO3", "space_group": "Pnma", "property": "random alloy", "of": {"alloy": "La1-xYxScO3", "x": 0.75}, "method": {"name": "r²SCAN on a special quasirandom cell of 120 atoms, at 0 K and without the entropy of mixing; the gap is HSE06's without spin–orbit coupling, self-consistent on one k-point, plus what a dense mesh adds in the end members, and with degenerate band edges averaged", "program": "The DFT code, and icet 4.0 for the arrangement", "known_error": "In our tests on 19 crystals other than halides to which it gave over 6 eV, HSE06 missed the measured gap, mostly an edge of absorption, by 0.65 eV on average, and was usually too narrow; in 15 alloys, mostly of tetrahedral semiconductors, its bowing was 0.2 eV off on average."}, "notes": ["A point with no name holds a band edge of an end member, and in the alloy may lie on a valley's slope.", "In our tests two codes' mixing energies differed by up to 1.3 meV per atom, which here would be 0.03 eV in the interaction parameter.", "Coordinates of k are in the reciprocal axes of the conventional cell."], "values": {"band_gap_eV": 6.09, "band_gap_with_spin_orbit_eV": 6.08, "gap_type": "direct", "valence_top_at": "Γ", "conduction_bottom_at": "Γ", "gaps_to_the_conduction_edge_at_other_points_eV": {"near k = (0.05, 0.04, 0.25)": 6.22, "zone-boundary point k = (0.5, 0, 0.5)": 6.41}, "bowing_at_this_x_eV": 0.61, "end_members_gaps_in_this_structure_eV": {"LaScO3": 5.85, "YScO3": 6.33}, "mixing_energy_meV_per_atom": 8.9, "interaction_parameter_eV_per_shared_site": 0.239, "formation_energy_eV_per_atom": -3.838, "density_g_per_cm3": 5.15, "volume_Å3_per_atom": 12.53, "volume_above_vegards_law_percent": 0.2}, "structure": {"cell": {"a": 5.738, "b": 7.962, "c": 5.488}, "sites": [[{"La": 0.25, "Y": 0.75}, "4c", 0.0586, 0.25, 0.4818], ["Sc", "4a", 0, 0, 0], ["O", "4c", 0.4492, 0.25, 0.6219], ["O", "8d", 0.197, 0.5644, 0.695]], "relaxed_in": "r²SCAN", "starting_structure": "one between the relaxed LaScO3 and YScO3, both begun in the structure of LaScO3, which is a measured one from the Crystallography Open Database"}, "ground_state": {"method": "r²SCAN", "program": "dft", "energy_above_hull_meV_per_atom": 20}, "notes_on_the_results": {"notes": ["Among measured and predicted phases the hull is of Y3ScO6 (R-3), Sc2O3 (Ia-3) and LaScO3 (Pnma), and lies 11 meV per atom below the end members in this structure, from which the mixing energy is taken.", "The structure is the supercell's average, in LaScO3's symmetry, and the atoms lie up to 0.21 Å from its sites. A learned potential took the relaxation's first steps, and DFT finished it.", "The formation energy is relative to hcp Y (ferromagnetic in r²SCAN, unlike the real metal; the moments lower that metal by about 40 meV per Y atom), double hcp La, hcp Sc (ferromagnetic in r²SCAN, unlike the real metal; the moments lower that metal by about 40 meV per Sc atom) and O₂ molecules.", "Another structure of this formula, one from the Materials Project in space group Pm, is level with the crystal, and has nearly the same volume."]}, "run_times": {"this_property": ["r²SCAN single point, 2 runs (20 atoms): 14 s (36 k-points, spin-polarised) and 15 s (150 k-points) on 4 vCPUs (AMD EPYC).", "r²SCAN relaxation (20 atoms, 36 k-points, 5 steps): 15 s on 4 vCPUs (AMD EPYC).", "r²SCAN single point with band energies (20 atoms, 36 k-points, bands at 72 k-points): 9 s on 16 vCPUs (AMD EPYC).", "r²SCAN single point with band energies, 2 runs (20 atoms, 36 k-points): 11 s (bands at 15 k-points) and 14 s (bands at 19 k-points) on 4 vCPUs (AMD EPYC).", "The learned potential PET-MAD, first guess at the structure, which DFT may not use (20 atoms): 13 s on 4 vCPUs (Intel Xeon).", "r²SCAN single point, 5 runs (20 atoms): from 13 s (48 k-points) to 20 s (36 k-points, spin-polarised) on 4 vCPUs (AMD EPYC), summing to 86 s.", "r²SCAN relaxation, 2 runs (20 atoms): 15 s (24 k-points, 5 steps) and 17 s (36 k-points, 4 steps) on 4 vCPUs (AMD EPYC).", "r²SCAN relaxation (120 atoms, 2×2×2 k-mesh, 5 steps): 75 s on 16 vCPUs (AMD EPYC).", "r²SCAN single point with band energies, 2 runs: 6 s (20 atoms, 36 k-points, bands at 70 k-points) and 34 s (120 atoms, 1 k-point, bands at 6 k-points) on 16 vCPUs (AMD EPYC).", "r²SCAN single point with band energies, 3 runs (20 atoms, bands at 4 k-points): from 4 s (6 k-points) to 9 s (36 k-points) on 4 vCPUs (AMD EPYC), summing to 17 s.", "The learned potential PET-MAD, relaxations of the shaken end members, with the choice of their supercell (120 atoms): 41 s on 4 vCPUs (Intel Xeon).", "HSE06 single point with band energies, 4 runs (20 atoms, bands at 4 k-points): from 13 s (24 k-points) to 23 s (6 k-points) on 16 vCPUs (AMD EPYC), summing to 73 s.", "icet and the learned potential PET-MAD, search for a special quasirandom structure, and its relaxation to start DFT from (120 atoms): 49 s on 4 vCPUs (Intel Xeon).", "r²SCAN+SOC single point with band energies, 2 runs (20 atoms, 6 k-points, bands at 4 k-points): 19 to 21 s each on 4 vCPUs (AMD EPYC).", "HSE06 single point with unfolded bands (120 atoms, 1 k-point, bands at 3 k-points): 32 min on 16 vCPUs (AMD EPYC).", "Together these used 9.9 vCPU-hours.", "Its runs, timed or not, include those on its pure end members."]}}